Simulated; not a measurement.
{"formula": "V4GeC2As", "space_group": "P-6m2", "property": "optical response and colour of a metal", "method": {"name": "r²SCAN", "program": "dft", "known_error": "In our tests on 21 metals, its reflectance near 633 nm missed the measured one by 4 percentage points in the median, but by 19 to 28 in copper, TiN and AuAl₂, and in an earlier test by 38 in VN."}, "notes": ["The spectrum is that of independent particles, without local fields or spin–orbit coupling. The free electrons' damping isn't calculated, but taken as 0.1 eV. The transitions between bands are smeared by 0.1 eV, and their lifetimes, which would smooth peaks and dips, are left out.", "A reflectance is a flat surface's at normal incidence, and the colour is that of its mirror reflection in daylight. They and ε are means over polarisations. The film is free-standing and has that mean ε, and the sunlight is AM1.5G. The sphere is far smaller than the wavelength, and a value for a range is a mean over photon energy. The dip is the lowest clear local minimum from 390 to 750 nm, and its place is only rough.", "The lowest plasmon is taken as the first energy at which ε₁ rises through zero with an ε₂ under 2, or under 5 if that zero is sharp. The strongest peak of energy loss can lie far higher. Over 8 eV ε₁ often grazes zero, so the plasmon can be many eV wide, and another zero could have counted. Its energy hasn't been tested against measurement."], "structure": {"cell": {"a": 3.054, "c": 11.658}, "sites": [["V", "2g", 0, 0, 0.3454], ["V", "2h", "1/3", "2/3", 0.1656], ["Ge", "1a", 0, 0, 0], ["C", "2i", "2/3", "1/3", 0.2541], ["As", "1d", "1/3", "2/3", 0.5]], "relaxed_in": "r²SCAN", "starting_structure": "a calculated one from the Open Quantum Materials Database"}, "values": {"unscreened_plasma_energy_of_free_electrons_eV": 3.91, "least_unscreened_plasma_energy_over_polarisations_eV": 3.49, "polarisation_of_plasmon_and_onset": "across c", "lowest_plasmon_eV": 22.24, "interband_onset_eV": null, "reflectance_percent": {"450 nm": 45, "550 nm": 51, "633 nm": 53, "650 nm": 54}, "permittivity_at_633_nm": {"ε1": -1.4, "ε2": 17}, "dip_in_reflectance": {"wavelength_nm": 420, "reflectance_percent": 38}, "interband_ε2": {"0.5 eV": 50, "0.75 eV": 45, "1 eV": 46, "1.25 eV": 39, "1.5 eV": 31, "2 eV": 16, "3 eV": 11, "5 eV": 17}, "plasmonic_quality_−ε1/ε2_at_633_nm": 0.09, "colour_CIELAB": {"L*": 77, "a*": -1, "b*": 7, "C*": 7}, "sunlight_absorbed_by_an_opaque_piece_percent": 43, "daylight_through_a_10_nm_film_percent": 28, "width_of_hyperbolic_range_eV": 0.0, "absorption_of_a_small_sphere_in_water_um2_per_um3": {"400 to 700 nm": 15, "700 to 1350 nm": 4.7}, "mean_interband_ε2_from_800_to_2500_nm": 42}, "ground_state": {"method": "r²SCAN", "program": "dft", "energy_above_hull_meV_per_atom": 22, "magnetic_order": "none"}, "notes_on_the_results": {"notes": ["The free electrons' plasma energy is 3.91 eV (4.1 across c and 3.5 along c). The plasmon is given for light polarised across c, where the crystal conducts best. That polarisation's ε₁ first rises through zero at 0.59 eV, but with an ε₂ of 42 that is too damped to count as a plasmon. The lowest zero that is sharp, or has little loss, is the plasmon at 22.24 eV.", "Up to 8 eV, the mean ε₂ of the transitions between bands has local peaks of 16 at 3.7 eV and 17 at 5.0 eV. For light polarised across c, the ε₂ of the transitions between bands is already over 1 at 0.3 eV, the lowest energy that is looked at, so no onset is given. A clear window, in which it stays under 1 just above the plasmon, is looked for only where the plasmon lies under 5 eV.", "At 633 nm, by axis, ε is 5.0 + 15i across c and −14 + 19i along c. Depending on the polarisation, it reflects 45% across c and 70% along c, a contrast of 25 points.", "Between 0.5 and 5 eV, a small sphere of it in water absorbs with its most prominent peak at 2.81 eV, where its cross-section for each volume is 23 μm² per μm³ and ε is −1.1 + 8.0i for the polarisation that absorbs most. By 5 eV that cross-section has risen further, to 28. The sphere's plasmon needs ε₁ near −3.5 and a small ε₂.", "From 1.76 eV to 2.87 eV, ε₁ is negative for one polarisation and positive for another, and that is the widest of several such stretches. But to count as hyperbolic it has to be larger in size than ε₂ in both, and no such range is 0.05 eV wide. Within that stretch it comes nearest at 2.36 eV, where ε is 7.1 + 15i across c and −8.2 + 13i along c."]}, "run_times": {"this_property": ["r²SCAN single point with independent-particle optics (8 atoms, 784 k-points, 99 bands, k·p interpolation between the k-points): 75 s on 4 vCPUs (AMD EPYC)."]}}